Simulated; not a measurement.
{"formula": "MgPtSn2", "space_group": "Cmcm", "property": "electric field gradients and quadrupole couplings", "method": {"name": "r²SCAN", "program": "our DFT code", "known_error": "In our tests on 74 crystals, 83 quadrupole couplings of various elements lay typically 10% from the measured ones, and within 25% four times in five, though small ones can be far off."}, "notes": ["The gradients are for atoms at rest. Vzz is the tensor's principal value of largest size. A coupling is the size of eQVzz/h, for the isotope's tabulated quadrupole moment Q (Stone, IAEA, INDC(NDS)-0833, 2021). The gradients are calculated with harder PAW data than usual, which can change the gradients at elements other than Pt by about a tenth.", "Spin–orbit coupling is left out, which can move the gradients at and beside Pt and Sn. In our tests it moved some heavy elements' by next to nothing, and Bi's in Bi₂Se₃ by over half.", "The gradient at Pt is what is left of large parts that cancel. In our repeats of gradients over 0.3 × 10²¹ V/m² that passed our other checks, our DFT code's and VASP's sizes differed by over a quarter at 3 of 36 sites of Pd and 12 of 55 of Pt.", "The remaining notes are on the crystal's structure and ground state.", "r²SCAN puts grey tin, the reference for Sn, about 0.1 eV per atom too far below white tin, the metal (against the real difference in Mehl et al., arXiv:2010.07168). So a metal's formation energy can be about 0.1 eV too high for each Sn atom, as our fit to measured intermetallics also finds, with a wide scatter. That changes its energy above the hull only where elemental Sn is a competing phase."], "caution": "Some of these results are doubtful; see the notes after them.", "structure": {"cell": {"a": 4.171, "b": 9.95, "c": 8.256}, "sites": [["Mg", "4c", 0, 0.0701, 0.25], ["Pt", "4c", 0, 0.7821, 0.25], ["Sn", "8f", 0, 0.3593, 0.0473]], "relaxed_in": "r²SCAN", "starting_structure": "a guess, made by putting other elements into a known structure and scaling its cell"}, "values": {"sites": {"Mg": {"Vzz_1e21_V_per_m2": 2.01, "asymmetry": 0.93, "isotope": "25Mg", "quadrupole_coupling_size_MHz": 9.69, "highest_NQR_line_MHz": 2.59}, "Sn": {"Vzz_1e21_V_per_m2": 6.94, "asymmetry": 0.11}}}, "ground_state": {"method": "r²SCAN", "program": "our DFT code", "energy_above_hull_meV_per_atom": 138, "magnetic_order": "none"}, "notes_on_the_results": {"notes": ["At Pt, a coarser mesh of k-points changes the gradient by 10%.", "By Löwdin's projections, Pt's d orbitals hold 9.14 electrons, and dxy + dx²−y² − (dxz + dyz)/2 − dz² is +0.10, with z along the axis of Vzz. These counts move charge from anions to cations, so they compare only between sites with like neighbours, and to about 0.03 electron. A positive imbalance makes Vzz more positive, but uneven p orbitals, which aren't counted, often outweigh it.", "At Mg and Sn, a coarser mesh of k-points may change the gradient by up to a quarter, or by 0.04 × 10²¹ V/m² where it is small.", "Where the asymmetry is near 1, Vzz's sign and axis say little.", "The remaining notes are on the crystal's structure and ground state.", "The crystal's relaxation moved far from the starting structure."]}, "run_times": {"this_property": ["Our DFT code, r²SCAN single point with electric field gradients, 2 runs (8 atoms, 800 eV cutoff): 28 s (1,080 k-points) and 47 s (2,520 k-points) on 16 vCPUs (AMD EPYC).", "Our DFT code, r²SCAN single point (8 atoms, 576 k-points): 35 s on 4 vCPUs (AMD EPYC).", "Together these used 22 vCPU-minutes."]}}